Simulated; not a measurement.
{"reaction": "[Zn(H₂O)₆]²⁺ + C₆H₈N₃O₂⁻ ⇌ [Zn(C₆H₈N₃O₂)(H₂O)₃]⁺ + 3 H₂O", "what": "Binding of C₆H₈N₃O₂⁻, to give Zn(II) with 1 × L-histidinate, at a net charge of +1", "ligand": {"name": "L-histidinate", "as_a_neutral_molecule": "C₆H₉N₃O₂", "SMILES_without_its_movable_protons,_and_with_its_donors_numbered": "[NH2:1][C@@H](Cc1c[n-:5]c[n:4]1)C([O-:2])=[O:3]"}, "about": "An equilibrium in water at 25 °C and infinite dilution, of the sort that decides what wet etches, cleans and polishes dissolve and keep in solution. A complex here has one central atom, and is given in its lowest form found, with whatever number of bound waters that has. Ions and ligands are crossed to fill series, so many of these species would really precipitate, polymerise or react further, or form too slowly to be seen, and none of that is considered.", "series": ["Binding of C₆H₈N₃O₂⁻, to give M(II) with 1 × L-histidinate, at a net charge of +1", "Binding of L, with a charge of −1, to give Zn(II) with 1 × L, at a net charge of +1", "Binding of C₆H₈N₃O₂⁻, to give Zn(II) with n × L-histidinate, at a net charge of +2 − n"], "method": {"solvent": "There are two models of the water, both inside a continuum. The fuller one gives each solute 12 explicit outer waters, beyond any that are bound to its centre. The other has no outer waters. The continuum has no hydrogen bonds, and hydrates small or highly charged ions too weakly, so without outer waters a reaction that neutralises charge is often too favourable by many powers of ten.", "structures": "The learned potential OrbMol-v2, with a cheap continuum and corrections from DFT, searched the number of bound waters, the donors, the protons' places, the shape and the conformation. The lowest forms were then relaxed in B3LYP-D4 by PySCF, in C-PCM water with SMD's radii, with def2-SVP on H to F, def2-TZVP on heavier atoms (less the main groups' f functions), and diffuse functions on N, chalcogens and halogens. They were ranked by their free energy in ωB97M-V, the main method, less 8 kJ/mol for each bound water, which is our estimate of its gain from outer waters. The lowest was given outer waters, as were any close second and any likely form with one or two more bound waters, which may last only among outer ones. The lowest of those was then taken, by that method and the potential's vibrations, or by DFT's own where those were in doubt. It's used in every method. The model with no outer waters uses the form from which that cluster was begun, which needn't be its own lowest. Except under its clusters, a species is described below as it is with no outer waters.", "outer_waters": "The learned potential searched about 250 arrangements of the outer waters on that form, and B3LYP-D4 relaxed the whole of the likeliest cluster in which the solute keeps its protons and ligands. Its vibrations are from one-sided differences of DFT's forces, less the potential's estimate of their anharmonic error. A solute X has the chemical potential of X(H₂O)₁₂, less that of (H₂O)₁₂ at a twelfth of the liquid's concentration. One minimum so stands for the liquid's many arrangements. Bound waters may come off as it relaxes, which leaves more than 12 outer ones, and those further ones are subtracted at water's own chemical potential. The solute's conformation isn't searched again among the waters, so it may keep an inner hydrogen bond that they would really open. A free ligand, or an ion with only water's ligands, usually has the mean of two or three independent searches. Any CCSD(T) value with outer waters is ωB97M-V's, plus what CCSD(T) changes in the reaction without them, in which each proton is for this counted as H₃O⁺ less H₂O. There is none if a species has another form among the waters.", "free_energies": "All methods share the terms for nuclear motion: a rigid rotor with B3LYP-D4's unscaled harmonic vibrations, from differences of its forces, with Grimme's free-rotor entropy for modes under about 100 cm⁻¹. Small imaginary wavenumbers, which waters' nearly free turns often give, count as real. The terms include the spin's multiplicity and the symmetry number, which for a complex and its clusters is that of its donors on the nearest ideal polyhedron, halved if it's chiral and its ligand isn't. A linear complex has the whole molecule's, if that is larger. Other forms, conformers and orbital degeneracy aren't counted. Solutes are at 1 mol/L, and water is the pure liquid.", "energies": "Final energies are single points by PySCF, in the def2-TZVPD basis with density fitting, in SMD's continuum of water at 25 °C, with SMD18's radii for Br and I and at least 2 Å for each metal. Elements past Kr have def2's scalar-relativistic core potentials, and there is no other relativity, no spin–orbit coupling and no counterpoise correction. The second continuum is C-PCM, with 1.2 times the van der Waals radii (1.32 Å for H, and at least 2.4 Å for metals) and no surface tensions. The values in a vacuum are on the same structures. There most ions with two or more negative charges don't bind their last electrons, which only the basis holds in.", "water": "With outer waters, a water molecule's chemical potential is the step from (H₂O)₁₂ to (H₂O)₁₃, by the means of about 16 searches of each. Without them, it's that of one molecule in the continuum, at 55.34 mol/L.", "properties": "Charges, spins and Wiberg's bond orders are of ωB97M-V's orbitals in SMD, in intrinsic atomic orbitals that are built on the free atoms' Hartree–Fock orbitals. The frontier levels are that calculation's too, where the lowest empty one is often a diffuse state, and the dipole is about the centre of mass.", "tests": "Of 464 species that were searched again with twice the starts, 13 came out over 14 kJ/mol lower with outer waters, which is 2.5 powers of ten in a constant, and 13 as much higher. The largest fall was 25 kJ/mol. Of 925 searches of outer waters on ions that had several, 1 ended over 25 kJ/mol above their middle one, or the lower of two. Such a stray is left out, but wouldn't be noticed in a complex with a ligand, which nearly always has only one. In 189 reactions with no outer waters, ωB97M-V/def2-QZVPPD was 2.9 kJ/mol from the main method on average (4.2% of their free energies' mean size). In 189 reactions with no outer waters, ωB97M-V by Psi4 was 0.9 kJ/mol from the main method on average (1.3% of their free energies' mean size).", "runs": "The runs below include those on rival forms, whose warnings needn't apply to the forms that are used."}, "results": [{"model": "with 12 outer waters", "equation": "[Zn(H₂O)₆]²⁺ + C₆H₈N₃O₂⁻ ⇌ [Zn(C₆H₈N₃O₂)(H₂O)₃]⁺ + 3 H₂O", "known_error": "Against 553 binding constants that were measured, or follow from measured constants, ωB97M-V's values with 12 outer waters were 2.5 powers of ten off on average (50% of their mean size), with a mean error of +1.8. The other methods' average misses were: PBE0-D3(BJ) 3.3, r²SCAN-D4 2.9, CCSD(T) 2.5 (on 131). Between like-charged cases that differ only in the ion or the ligand, the 2741 changes were off by 67% of their measured mean size, and 92% of the 1754 of a power of ten or more had the right sign. Within one oxidation state, the 2708 changes were off by 67% of their measured mean size, and 92% of the 1736 of a power of ten or more had the right sign. The check of ωB97M-V, whose marks were 2 powers of ten, 50% and 85%, was missed. For the 80 with a ligand that we class, like this one, as binding by three or more donors, the mean error was +6.2, with a standard deviation of 4.0. For the 137 with this case's charges, the mean error was +1.3, with a standard deviation of 2.0. For the 45 with this ion, the mean error was +2.7, with a standard deviation of 2.1. For the 4 with this ligand, the mean error was +4.6.", "scatter": "Independent searches of one solute's outer waters scatter by about 6 kJ/mol, which here is a standard deviation of about 1.3 in the value.", "log₁₀ K of binding": {"ωB97M-V": 11.1, "PBE0-D3(BJ)": 12.0, "r²SCAN-D4": 10.4}, "agreement": "The 3 methods agree in sign, and span 1.6, or 14% of ωB97M-V's value. They share the structures and the model of the water, whose errors aren't in that spread."}, {"model": "with no outer waters", "equation": "[Zn(H₂O)₆]²⁺ + C₆H₈N₃O₂⁻ ⇌ [Zn(C₆H₈N₃O₂)(H₂O)₃]⁺ + 3 H₂O", "known_error": "Against 553 binding constants that were measured, or follow from measured constants, ωB97M-V's values with no outer waters were 9.3 powers of ten off on average (185% of their mean size), with a mean error of +9.3. The other methods' average misses were: PBE0-D3(BJ) 10.0, r²SCAN-D4 10.1, LC-ωPBE-D3(BJ) 10.4, CCSD(T) 9.1 (on 188). Between like-charged cases that differ only in the ion or the ligand, the 2741 changes were off by 121% of their measured mean size, and 93% of the 1754 of a power of ten or more had the right sign. Within one oxidation state, the 2708 changes were off by 120% of their measured mean size, and 93% of the 1736 of a power of ten or more had the right sign. The check of ωB97M-V, whose marks were 2 powers of ten, 50% and 85%, was missed. For the 80 with a ligand that we class, like this one, as binding by three or more donors, the mean error was +16.8, with a standard deviation of 9.9. For the 137 with this case's charges, the mean error was +7.7, with a standard deviation of 4.2. For the 45 with this ion, the mean error was +8.0, with a standard deviation of 5.3. For the 4 with this ligand, the mean error was +11.7.", "log₁₀ K of binding": {"ωB97M-V": 18.1, "PBE0-D3(BJ)": 18.9, "r²SCAN-D4": 17.6, "LC-ωPBE-D3(BJ)": 21.0}, "agreement": "The 4 methods agree in sign, and span 3.4, or 19% of ωB97M-V's value. They share the structures and the model of the water, whose errors aren't in that spread.", "in_another_continuum": {"ωB97M-V in C-PCM": 22.3}}], "free_energy's_parts_kJ_per_mol": {"ωB97M-V energy in a vacuum": -798.9, "ωB97M-V SMD solvation": 722.9, "B3LYP-D4 nuclear motion, with spin and symmetry": -27.5, "total with no outer waters": -103.5, "ωB97M-V change to the model with outer waters": 39.9, "total with 12 outer waters": -63.6}, "species": [{"species": "[Zn(H₂O)₆]²⁺", "spin": "singlet", "coordination_number": 6, "shape": "octahedral", "bonds_to_the_centre": [{"donor": "H₂O", "B3LYP-D4_lengths_Å": [2.12, 2.12, 2.121, 2.125, 2.128, 2.128], "ωB97M-V_bond_orders": [0.11, 0.11, 0.11, 0.11, 0.11, 0.11]}], "ωB97M-V_charges_e": {"Zn": 1.58, "H₂O, on average": 0.07}, "most_positive_proton": {"on": "O", "ωB97M-V_charge_e": 0.436, "B3LYP-D4_bond_length_Å": 0.971}, "ωB97M-V_levels_eV": {"highest filled": -12.048, "lowest empty": 0.319}, "ωB97M-V_dipole_D": 6.14, "ωB97M-V_SMD_solvation_energy_kJ_per_mol": -912.2, "B3LYP-D4_zero_point_energy_kJ_per_mol": 382.4, "B3LYP-D4_symmetric_stretch_of_the_bonds_to_the_centre_cm⁻¹": 347, "symmetry_number": 24, "searched": {"relaxations by the learned potential": 264, "constitutions ranked by DFT": 9, "forms that DFT began to relax": 6}, "other_forms": [{"form": "[Zn(H₂O)₅]²⁺", "spin": "singlet", "shape": "trigonal bipyramidal", "donors": {"H₂O": 5}, "free_energy_above_it_with_no_outer_waters_kJ_per_mol": {"ωB97M-V": 15.4, "PBE0-D3(BJ)": 12.4, "r²SCAN-D4": 18.5, "LC-ωPBE-D3(BJ)": 10.0}}], "its_clusters_with_outer_waters": [{"hydrogen_bonds_given_to_the_outer_waters": 12, "hydrogen_bonds_taken_from_them": 5, "ωB97M-V_charge_on_them_e": 0.56, "B3LYP-D4_bonds_to_the_centre_Å": {"H₂O": [2.102, 2.126, 2.15, 2.161, 2.169, 2.171]}, "ωB97M-V_chemical_potential_less_that_with_no_outer_waters_kJ_per_mol": -14.2}, {"hydrogen_bonds_given_to_the_outer_waters": 12, "hydrogen_bonds_taken_from_them": 5, "ωB97M-V_charge_on_them_e": 0.54, "B3LYP-D4_bonds_to_the_centre_Å": {"H₂O": [2.125, 2.137, 2.139, 2.141, 2.162, 2.184]}, "ωB97M-V_chemical_potential_less_that_with_no_outer_waters_kJ_per_mol": -15.3}, {"hydrogen_bonds_given_to_the_outer_waters": 11, "hydrogen_bonds_taken_from_them": 4, "ωB97M-V_charge_on_them_e": 0.56, "B3LYP-D4_bonds_to_the_centre_Å": {"H₂O": [2.119, 2.123, 2.126, 2.138, 2.162, 2.198]}, "ωB97M-V_chemical_potential_less_that_with_no_outer_waters_kJ_per_mol": -17.9}]}, {"species": "C₆H₈N₃O₂⁻", "spin": "singlet", "the_ligands'_movable_protons_are_on": {"ring N (like atom 4)": 1}, "most_positive_proton": {"on": "N", "ωB97M-V_charge_e": 0.343, "B3LYP-D4_bond_length_Å": 1.027}, "ωB97M-V_most_negative_donor's_charge_e": -0.76, "ωB97M-V_levels_eV": {"highest filled": -8.426, "lowest empty": 1.103}, "ωB97M-V_dipole_D": 8.77, "ωB97M-V_SMD_solvation_energy_kJ_per_mol": -278.2, "B3LYP-D4_zero_point_energy_kJ_per_mol": 387.1, "symmetry_number": 1, "searched": {"relaxations by the learned potential": 440, "constitutions ranked by DFT": 8, "forms that DFT began to relax": 18}, "other_forms": [{"form": "C₆H₈N₃O₂⁻", "spin": "singlet", "the_ligands'_movable_protons_are_on": {"ring N (like atom 5)": 1}, "free_energy_above_it_with_no_outer_waters_kJ_per_mol": {"ωB97M-V": -2.7, "PBE0-D3(BJ)": -1.7, "r²SCAN-D4": -2.8, "LC-ωPBE-D3(BJ)": -2.7}}], "forms_compared_with_outer_waters": {"about": "Each is from its own search, and as DFT left it. Their free energies are by ωB97M-V and the learned potential's vibrations, and are unsure by about 10 kJ/mol. ", "forms": [{"form": "C₆H₈N₃O₂⁻", "spin": "singlet", "the_ligands'_movable_protons_are_on": {"ring N (like atom 4)": 1}, "free_energy_kJ_per_mol": 0}, {"form": "C₆H₈N₃O₂⁻", "spin": "singlet", "the_ligands'_movable_protons_are_on": {"ring N (like atom 5)": 1}, "free_energy_kJ_per_mol": 1}]}, "its_clusters_with_outer_waters": [{"hydrogen_bonds_given_to_the_outer_waters": 1, "hydrogen_bonds_taken_from_them": 7, "ωB97M-V_charge_on_them_e": -0.47, "ωB97M-V_chemical_potential_less_that_with_no_outer_waters_kJ_per_mol": -13.9}, {"hydrogen_bonds_given_to_the_outer_waters": 1, "hydrogen_bonds_taken_from_them": 8, "ωB97M-V_charge_on_them_e": -0.51, "ωB97M-V_chemical_potential_less_that_with_no_outer_waters_kJ_per_mol": -20.8}, {"hydrogen_bonds_given_to_the_outer_waters": 1, "hydrogen_bonds_taken_from_them": 7, "ωB97M-V_charge_on_them_e": -0.48, "ωB97M-V_chemical_potential_less_that_with_no_outer_waters_kJ_per_mol": -19.3}]}, {"species": "[Zn(C₆H₈N₃O₂)(H₂O)₃]⁺", "spin": "singlet", "coordination_number": 6, "shape": "octahedral", "opposite_each_other": ["H₂O and amine N of C₆H₈N₃O₂", "H₂O and carboxyl O of C₆H₈N₃O₂", "H₂O and ring N (like atom 4) of C₆H₈N₃O₂"], "bonds_to_the_centre": [{"donor": "ring N (like atom 4) of C₆H₈N₃O₂", "B3LYP-D4_lengths_Å": [2.095], "ωB97M-V_bond_orders": [0.15]}, {"donor": "amine N of C₆H₈N₃O₂", "B3LYP-D4_lengths_Å": [2.125], "ωB97M-V_bond_orders": [0.14]}, {"donor": "carboxyl O of C₆H₈N₃O₂", "B3LYP-D4_lengths_Å": [2.138], "ωB97M-V_bond_orders": [0.1]}, {"donor": "H₂O", "B3LYP-D4_lengths_Å": [2.162, 2.167, 2.209], "ωB97M-V_bond_orders": [0.1, 0.1, 0.09]}], "ωB97M-V_charges_e": {"Zn": 1.54, "C₆H₈N₃O₂": -0.73, "H₂O, on average": 0.06}, "the_ligands'_movable_protons_are_on": {"ring N (like atom 5)": 1}, "most_positive_proton": {"on": "O", "ωB97M-V_charge_e": 0.432, "B3LYP-D4_bond_length_Å": 0.971}, "ωB97M-V_levels_eV": {"highest filled": -8.965, "lowest empty": 0.446}, "ωB97M-V_dipole_D": 16.99, "ωB97M-V_SMD_solvation_energy_kJ_per_mol": -375.1, "B3LYP-D4_zero_point_energy_kJ_per_mol": 589.1, "symmetry_number": 1, "searched": {"relaxations by the learned potential": 528, "constitutions ranked by DFT": 59, "forms that DFT began to relax": 10}, "other_forms": [{"form": "[Zn(C₆H₈N₃O₂)(H₂O)₂]⁺", "spin": "singlet", "shape": "square pyramidal", "donors": {"amine N of C₆H₈N₃O₂": 1, "ring N (like atom 4) of C₆H₈N₃O₂": 1, "carboxyl O of C₆H₈N₃O₂": 1, "H₂O": 2}, "the_ligands'_movable_protons_are_on": {"ring N (like atom 5)": 1}, "free_energy_above_it_with_no_outer_waters_kJ_per_mol": {"ωB97M-V": 2.7, "PBE0-D3(BJ)": -1.6, "r²SCAN-D4": 4.0, "LC-ωPBE-D3(BJ)": -4.6}}, {"form": "[Zn(C₆H₈N₃O₂)(H₂O)]⁺", "spin": "singlet", "shape": "tetrahedral", "donors": {"amine N of C₆H₈N₃O₂": 1, "ring N (like atom 4) of C₆H₈N₃O₂": 1, "carboxyl O of C₆H₈N₃O₂": 1, "H₂O": 1}, "the_ligands'_movable_protons_are_on": {"ring N (like atom 5)": 1}, "free_energy_above_it_with_no_outer_waters_kJ_per_mol": {"ωB97M-V": 19.1, "PBE0-D3(BJ)": 12.0, "r²SCAN-D4": 23.8, "LC-ωPBE-D3(BJ)": 6.1}}], "B3LYP-D4_harmonic_wavenumbers_cm⁻¹": "62i 47 55 68 87 97 109 121 125 141 143 159 171 187 191 227 234 248 284 299 308 343 382 396 423 426 460 509 534 546 573 593 614 643 674 692 723 799 826 855 884 919 950 987 1028 1044 1083 1102 1158 1162 1228 1233 1297 1326 1344 1367 1380 1415 1432 1483 1537 1580 1581 1585 1597 1615 1620 3032 3079 3115 3280 3284 3485 3555 3598 3752 3752 3755 3829 3829 3830", "B3LYP-D4_atoms_Å": "Zn 0.000 0.000 0.000; N -1.781 0.545 -1.023; C -1.788 -0.323 -2.218; C -0.879 0.265 -3.312; C 0.595 0.283 -3.014; C 1.636 0.293 -3.912; N 2.788 0.369 -3.161; C 2.445 0.392 -1.858; N 1.125 0.344 -1.734; C -1.347 -1.754 -1.830; O -1.654 -2.687 -2.598; O -0.672 -1.884 -0.755; H -1.861 1.527 -1.295; H -2.591 0.341 -0.434; H -2.802 -0.400 -2.640; H -1.230 1.294 -3.505; H -1.043 -0.294 -4.244; H 1.653 0.257 -4.998; H 3.164 0.433 -1.044; O 1.629 -1.012 1.009; O 0.652 1.840 0.929; O -1.144 -0.238 1.875; H 3.740 0.394 -3.523; H 1.799 -0.692 1.910; H 1.464 -1.964 1.105; H -0.002 2.255 1.515; H 0.898 2.528 0.290; H -0.592 -0.421 2.653; H -1.750 -0.994 1.817", "its_clusters_with_outer_waters": [{"hydrogen_bonds_given_to_the_outer_waters": 7, "hydrogen_bonds_taken_from_them": 5, "ωB97M-V_charge_on_them_e": 0.1, "B3LYP-D4_bonds_to_the_centre_Å": {"ring N (like atom 4) of C₆H₈N₃O₂": [2.111], "amine N of C₆H₈N₃O₂": [2.13], "carboxyl O of C₆H₈N₃O₂": [2.179], "H₂O": [2.132, 2.181, 2.189]}, "ωB97M-V_chemical_potential_less_that_with_no_outer_waters_kJ_per_mol": -21.0}], "the_first_cluster's_B3LYP-D4_atoms_Å": "Zn 0.000 0.000 0.000; N -1.800 0.553 -0.995; C -2.012 -0.463 -2.039; C -1.145 -0.167 -3.275; C 0.344 -0.247 -3.082; C 1.303 -0.469 -4.043; N 2.516 -0.390 -3.395; C 2.285 -0.140 -2.091; N 0.981 -0.045 -1.868; C -1.718 -1.857 -1.456; O -2.264 -2.856 -1.983; O -0.920 -1.918 -0.470; H -1.778 1.486 -1.408; H -2.591 0.532 -0.340; H -3.061 -0.472 -2.373; H -1.418 0.848 -3.615; H -1.436 -0.850 -4.085; H 1.225 -0.668 -5.108; H 3.070 -0.046 -1.346; O 1.624 -0.999 0.954; O 0.752 1.976 0.535; O -1.054 0.100 1.915; H 3.433 -0.508 -3.822; H 2.073 -0.364 1.555; H 1.362 -1.752 1.537; H 0.021 2.427 1.015; H 0.847 2.498 -0.304; H -0.474 -0.075 2.696; H -1.798 -0.542 2.017; O -1.412 -3.656 1.494; H -1.193 -3.033 0.751; H -1.759 -4.436 1.010; O 0.894 -2.957 2.745; H 1.524 -3.674 2.909; H 0.082 -3.379 2.369; O -4.256 -0.037 0.674; H -3.891 -0.616 1.379; H -4.659 0.705 1.149; O -3.036 -1.706 2.545; H -2.552 -2.512 2.243; H -2.771 -1.559 3.483; O 0.569 -0.514 4.054; H 1.286 0.071 3.733; H 0.784 -1.409 3.709; O -1.635 2.741 1.717; H -1.733 3.201 2.564; H -1.608 1.774 1.923; O -2.020 -1.123 5.063; H -1.139 -0.772 4.820; H -2.466 -0.392 5.517; O -2.311 -5.269 -0.618; H -3.236 -5.557 -0.647; H -2.292 -4.422 -1.128; O 2.382 1.099 2.590; H 3.260 1.487 2.718; H 1.941 1.632 1.891; O -3.949 -2.689 -4.149; H -3.332 -2.730 -3.379; H -3.684 -3.429 -4.715; O -1.962 3.960 -0.760; H -2.750 3.623 -1.213; H -1.950 3.507 0.113; O 0.529 3.377 -1.764; H 1.011 4.211 -1.871; H -0.388 3.639 -1.503"}], "run_times": ["a search by a learned potential (OrbMol-v2, with a cheap continuum), with single points by B3LYP-D4 in C-PCM water in PySCF, 2 runs (3 to 22 atoms): 18 to 226 s each on 8 vCPUs (AMD EPYC).", "relaxation of the likeliest forms by B3LYP-D4 in C-PCM water, in PySCF, 3 runs (19 atoms): 378 to 597 s each on 8 vCPUs (AMD EPYC).", "a search by a learned potential (OrbMol-v2, with a cheap continuum), with single points and forces by B3LYP-D4 in C-PCM water in PySCF (19 atoms): 164 s on 8 vCPUs (AMD EPYC).", "relaxation of the likeliest forms by B3LYP-D4 in C-PCM water, in PySCF (3 atoms): 17 s on 4 vCPUs (AMD EPYC).", "vibrations by B3LYP-D4 in C-PCM water, in PySCF (3 atoms): 5 s on 4 vCPUs (AMD EPYC).", "def2-TZVPD single points in PySCF, in four functionals in SMD water, and in ωB97M-V also in C-PCM and a vacuum, 9 runs (3 to 23 atoms): 11 to 1,243 s each on 4 vCPUs (AMD EPYC, Intel Xeon).", "vibrations by B3LYP-D4 in C-PCM water, in PySCF, 7 runs (16 to 29 atoms): 155 to 1,339 s each on 16 vCPUs (AMD EPYC, Intel Xeon).", "a search of outer waters by a learned potential (OrbMol-v2, with a cheap continuum), 10 runs (55 to 65 atoms): 774 to 1,327 s each on 32 vCPUs (AMD EPYC, Intel Xeon).", "relaxation with outer waters by B3LYP-D4 in C-PCM water, in PySCF, 9 runs (55 atoms): 706 to 1,252 s each on 16 vCPUs (AMD EPYC, Intel Xeon).", "vibrations with outer waters by B3LYP-D4 in C-PCM water, in PySCF, 16 runs (55 to 65 atoms): 1,772 to 3,765 s each on 32 vCPUs (AMD EPYC, Intel Xeon).", "def2-TZVPD single points in PySCF, in three functionals in SMD water, 3 runs (55 atoms): 1,024 to 1,275 s each on 16 vCPUs (AMD EPYC, Intel Xeon).", "a search by a learned potential (OrbMol-v2, with a cheap continuum), with single points by B3LYP-D4 in C-PCM water in PySCF, 2 runs (19 to 32 atoms): 250 to 803 s each on 16 vCPUs (AMD EPYC).", "a search by a learned potential (OrbMol-v2, with a cheap continuum), with single points and forces by B3LYP-D4 in C-PCM water in PySCF, 2 runs (19 to 35 atoms): 260 to 1,513 s each on 16 vCPUs (AMD EPYC).", "def2-TZVPD single points in PySCF, in three functionals in SMD water, 7 runs (55 to 65 atoms): 621 to 1,705 s each on 32 vCPUs (AMD EPYC, Intel Xeon).", "relaxation of the likeliest forms by B3LYP-D4 in C-PCM water, in PySCF, 2 runs (29 to 32 atoms): 230 to 1,093 s each on 16 vCPUs (AMD EPYC).", "def2-TZVPD single points in PySCF, in four functionals in SMD water, and in ωB97M-V also in C-PCM and a vacuum, 4 runs (26 to 32 atoms): 565 to 1,430 s each on 8 vCPUs (AMD EPYC).", "relaxation with outer waters by B3LYP-D4 in C-PCM water, in PySCF (65 atoms): 838 s on 32 vCPUs (AMD EPYC)."]}